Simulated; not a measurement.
{"formula": "PbUF6", "space_group": "Fm-3m", "property": "magnetic ordering temperature, exchange couplings and magnons", "method": {"name": "r²SCAN+U (U = 1 eV on uranium) fit to collinear orders' energies, with a classical Monte Carlo", "program": "The DFT code and UppASD 6.0.2", "known_error": "Our tests had too few crystals with such spins to give its error."}, "notes": ["These values belong to the calculated collinear order, which may well not be the real one, and another order would have others.", "The couplings are from the energies of collinear orders, with the relaxed crystal held. 10 runs were made, in cells of up to 32 atoms. The k-meshes have 12 to 36 points. The order's distortion, which is averaged out of the structure, is left out of these runs too. It lowers the calculated order, so the model can understate that order's stability and its ordering temperature.", "The remaining notes are on the crystal's structure and ground state.", "The ground state's moments on uranium are the spins alone, without the orbital moments that spin–orbit coupling brings. The real moments on uranium, and their order, may be quite different, or they may vanish.", "An order of f orbitals can distort a crystal far more here than it really does.", "In our tests on UO₂, CeO₂ and CeF₃, the gap in r²SCAN+U was about 1 to 3 eV too narrow (against the measured gaps in Chen and Kaltsoyannis, J. Phys. Chem. C 126, 11426, 2022; Lukens et al., Chemical Science, 2023; and Itoh et al., Journal of Luminescence, 2009).", "With spin–orbit coupling a gap in r²SCAN+U is usually too narrow, so it needn't be nearer the real one than the gap without.", "r²SCAN+U can choose the wrong magnetic order, or give one to a crystal that really has none."], "caution": "Some of these results are doubtful; see the notes after them.", "values": {"curie_temperature_K": null}, "structure": {"cell": {"a": 9.288}, "sites": [["Pb", "4a", 0, 0, 0], ["U", "4b", 0.5, 0.5, 0.5], ["F", "24e", 0.2643, 0, 0]], "relaxed_in": "r²SCAN+U (U = 1 eV on uranium)", "starting_structure": "a calculated one, made by putting other elements into a structure from the Materials Project or the Crystallography Open Database and relaxing it with the learned potential PET-OMat"}, "ground_state": {"method": "r²SCAN+U", "program": "dft", "energy_above_hull_meV_per_atom": 99, "magnetic_order": "ferromagnetic", "kind_of_order_is_decided_in_this_method": false}, "notes_on_the_results": {"notes": ["The fit is too poor for any of the figures below to be given as a value. Such a misfit comes from couplings of more than two spins, from orbitals that are filled differently in different orders, or from longer couplings than could be fitted.", "They are fitted to E = −Σ J e·e over pairs of unit vectors, so a positive J favours parallel spins. There are 2 couplings, out to 9.3 Å, which take in those of longer bonds. Of the couplings, 1 is too small to tell from none, and taken as none. The fit misses the energies by 0.00 meV per spin, where those energies span 0.02 meV per spin. The spins are U 2.0 μB, by the orders' net moments. Spin–orbit coupling is left out, and the functional describes the f moments of U badly, so what follows may be far from the truth.", "No coupling reaches 0.01 meV, so its spins are as good as free, and there are no values.", "The remaining notes are on the crystal's structure and ground state.", "The crystal lies 99 meV per atom above another structure of this formula, one built by analogy with a form of PbZrF₆, in space group Cmme.", "The magnetic order is undecided, since the lowest states are too close to rank with confidence.", "The gap depends on the order: in r²SCAN+U and on the same k-points, another state, with opposed spins and no net moment, has a gap that is 0.08 eV wider.", "An order of the f orbitals strains the crystal by up to 2.1% and shifts atoms by up to 0.01 Å, which is averaged out in the structure that is given."]}, "run_times": {"this_property": ["r²SCAN+U single point, 8 runs (spin-polarised): from 62 s (16 atoms, 36 k-points) to 4.6 min (32 atoms, 16 k-points) on 4 vCPUs (Intel Xeon), summing to 18 min.", "r²SCAN+U single point, 2 runs (32 atoms, 12 k-points, spin-polarised): 28 to 53 s each on 16 vCPUs (Intel Xeon).", "Together these used 95 vCPU-minutes."]}}